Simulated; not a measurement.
{"material": "amorphous Zn₄₆In₃₁Zr₂₃ oxide", "nominal_atomic_percent": {"In": 13.0, "O": 58.07, "Zn": 19.29, "Zr": 9.64}, "how_its_cells_were_made": "The learned potential PET-MAD-S 1.6 cooled 6 melts of about 102 atoms (starting temperature 3300 to 3900 K) at 72 to 86 K/ps, with its pressure corrected to DFT's, to 45% of their starting temperature, and then to 300 K in a few ps. VASP, in r²SCAN+rVV10 without spin, then relaxed each glass's atoms and volume at 0 K. Springs kept the hot anions from pairing. So fast a quench leaves more disorder than a real glass has, and the composition may really crystallise or unmix.", "cells": 6, "density": {"method": "The volume that VASP's r²SCAN+rVV10 gave after the learned potential's quench.", "known_error": "It was 4% from the measured density (root mean square) in 45 oxide glasses and dense films.", "g_per_cm3": 6.06}, "thermal_conductivity": {"method": "Calculated by the harmonic theory of Allen and Feldman, in r²SCAN+rVV10 without spin, by our plane-wave PAW DFT code. That relaxed each cell's atoms again at its volume, to 0.003 eV/Å, and found its force constants by perturbation theory, at 500 eV and Γ. They were interpolated to 4×4×4 wavevectors, with the long-ranged forces of the Born charges. A mode's diffusivity sums its couplings to the others by the heat flux, and we gave that sum's delta function a Gaussian's standard deviation of 0.94 to 1 meV, which is four spacings of the lower half of the modes. The modes have Bose–Einstein statistics, and the structure is frozen at every temperature. Anharmonicity, the long free paths of sound waves, any electrons' heat and a film's interfaces are left out.", "known_error": "It usually reads low, and it failed its check on films. For about 55 bulk oxide glasses at room temperature, it gave a median 0.8 of the measured value, and 0.65 to 1.1 for eight in ten. About a quarter of those were measured as diffusivities, which we multiplied by our own heat capacities. For 19 oxide and nitride films the median was 0.8 too, but that range was 0.5 to 1.6, and it predicted the changes between one laboratory's films no better than assuming none. In–Zn and In–Ga–Zn oxides read 0.45 to 0.75, and no oxide of Hf or Zr could be checked. Other temperatures are nearly unchecked, and the cold values can be much lower still, as Si₃N₄'s was at 100 K.", "numerical_tests": "In tests on three to fourteen oxide cells each, other k-points, a higher cutoff or HSE06 moved the value at 300 K by under 2%. Twice the atoms moved Al₂O₃'s by 2%, and SiO₂'s by −1 ± 8%. VASP's force constants, with our own sum, agreed within 3% in two cells.", "cautions": ["Some of these results are doubtful; see the notes after them."], "at_300_k_w_per_m_k": 0.871, "its_standard_error_over_the_cells": 0.01, "by_cell_at_300_k_w_per_m_k": {"1": 0.841, "2": 0.847, "3": 0.869, "4": 0.86, "5": 0.924, "6": 0.884}, "thermal_diffusivity_at_300_k_mm2_per_s": 0.331, "by_temperature_w_per_m_k": {"100 K": 0.478, "150 K": 0.637, "200 K": 0.746, "250 K": 0.82, "300 K": 0.871, "400 K": 0.932, "500 K": 0.964, "600 K": 0.983}, "notes_on_the_results": {"cautions": ["In cell 2, some interpolated modes away from Γ are imaginary, and are left out."]}}, "minimum_thermal_conductivity": {"method": "Cahill and Pohl's formula, for comparison, with the speeds of sound from Voigt's averages of VASP's r²SCAN+rVV10 elastic constants. For those a learned potential proposed how the ions follow a strain.", "known_error": "For about 75 oxides and nitrides, the value at 300 K was a median 1.0 times the measured one, and 0.7 to 1.6 for eight in ten. Such cells' Young's moduli average about a fifth under the measured ones, so the speeds are probably a tenth low.", "longitudinal_and_transverse_speeds_km_per_s": [5.25, 2.61], "at_300_k_w_per_m_k": 0.96, "at_high_temperature_w_per_m_k": 1.1}, "thermodynamics": {"method": "Our harmonic sums over the same r²SCAN+rVV10 modes of our DFT code, at constant volume.", "known_error": "They weren't checked against measurements. They leave out anharmonicity, expansion, the glass transition and the configurational entropy.", "heat_capacity_j_per_g_k": {"100 K": 0.196, "150 K": 0.285, "200 K": 0.352, "250 K": 0.4, "300 K": 0.434, "400 K": 0.476, "500 K": 0.499, "600 K": 0.512}, "vibrational_entropy_at_300_k_j_per_k_and_mole_of_atoms": 22.1, "zero_point_energy_mev_per_atom": 60.5}, "vibrations": {"method": "Our sums over the same harmonic r²SCAN+rVV10 modes and Allen–Feldman diffusivities of our DFT code, with the cells pooled. A participation ratio is 1 where all atoms share a mode's energy equally.", "known_error": "They weren't checked against measurements. In four cells of various glasses, VASP's wavenumbers agreed within about 5 cm⁻¹ (root mean square). So small a cell describes the lowest band poorly, and overstates a localised mode's participation ratio.", "columns": ["per cent of the modes", "their mean diffusivity in mm²/s", "per cent of the conductivity at 300 K", "their mean participation ratio at Γ", "per cent of the infrared intensity at Γ, by the Born charges of every cell"], "by_wavenumber_per_cm": {"0 to 50": [1.8, 0.852, 5.9, 0.17, 0.2], "50 to 100": [9.3, 0.449, 15.7, 0.28, 1.1], "100 to 150": [12.5, 0.413, 19.2, 0.32, 2.1], "150 to 200": [9.7, 0.404, 14.0, 0.37, 3.7], "200 to 250": [8.9, 0.315, 9.7, 0.4, 6.4], "250 to 300": [7.6, 0.237, 5.9, 0.37, 10.1], "300 to 350": [7.1, 0.233, 5.1, 0.31, 14.4], "350 to 400": [6.9, 0.262, 5.3, 0.28, 16.4], "400 to 450": [7.2, 0.266, 5.2, 0.29, 17.6], "450 to 500": [7.0, 0.265, 4.6, 0.3, 10.9], "500 to 550": [6.5, 0.256, 3.8, 0.28, 7.0], "550 to 600": [5.6, 0.232, 2.7, 0.25, 3.7], "600 to 650": [4.7, 0.207, 1.9, 0.19, 2.7], "650 to 700": [3.1, 0.124, 0.7, 0.12, 2.1], "700 to 750": [1.7, 0.074, 0.2, 0.07, 1.3], "750 to 800": [0.4, 0.047, 0.0, 0.05, 0.3]}}, "dielectric_response": {"method": "Perturbation theory in r²SCAN+rVV10 by our DFT code, on a shifted 2×2×2 mesh, with the ions' part from the harmonic modes at Γ. One soft mode can dominate that part in a cell, so these are medians over every cell.", "known_error": "These weren't themselves checked against measurements. In 356 oxide cells both constants were a median 2% above those of a method in VASP, whose static constant erred by about 25% against measured oxides. That one was 1.6 to 1.8 times too high for five of nine films with much La or Zr, and only 0.4 to 0.6 of the four highest measured constants, those of Nb₂O₅, SrTa₂O₆, LaLuO₃ and a bismuth borate.", "electronic_dielectric_constant": 4.43, "static_dielectric_constant": 18.2, "mean_born_charges_e": {"In": 3.29, "O": -2.28, "Zn": 2.15, "Zr": 5.04}}, "run_times": ["r²SCAN+rVV10 relaxation, perturbation theory with a field and Allen–Feldman sums in our DFT code, 6 runs (98 to 105 atoms): 488 to 1,026 s each on 16 vCPUs (AMD EPYC)."]}